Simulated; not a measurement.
{"formula": "SnO2", "space_group": "P4_2/mnm", "property": "the electronic and static permittivities, Born charges and optical vibrations at Γ", "method": {"name": "the dielectric response, starting from the crystal as relaxed in revPBE", "program": "our DFT code", "run_in": "revPBE", "as_run": ["Our DFT code calculated the response to a field and the vibrations at Γ by perturbation theory in revPBE, for the relaxed crystal."], "by_quantity": ["birefringence: revPBE, of the electrons alone, at long wavelengths; in size", "refractive index: revPBE, of the electrons alone, at long wavelengths"], "in_general": "Perturbation theory gives the electronic permittivity and, except in most magnets, the Born charges. Where it can't take the ground state's functional, another stands in. Harmonic vibrations give the ions' part. Against measurements, r²SCAN's electronic permittivity was typically 5% off (HSE06's 2%), at worst 31% high or 66% low, and the top frequency 3%. Across 120 crystals, r²SCAN's static permittivity was typically 4% off below 20, and 21% above. Our DFT code gives the electrons' response and force constants. A repeat uses VASP. Our own scripts take slopes where runs give only forces or Berry phases, impose symmetry and sum rules, find the modes, and apply Gonze and Lee's formulas.", "caveats": ["In our tests r²SCAN's ε∞ was 7% above measurement in GaAs, but 29% in Cu₂O, whose band edge has d states."]}, "notes": ["Our DFT code calculated the response to a field and the vibrations at Γ by perturbation theory in revPBE, for the relaxed crystal."], "caution": "Some of these results are doubtful; see the notes after them.", "structure": {"cell": {"a": 4.862, "c": 3.247}, "sites": [["Sn", "2a", 0, 0, 0], ["O", "4f", 0.3068, 0.3068, 0]], "relaxed_in": "revPBE", "starting_structure": "a measured one from the Crystallography Open Database"}, "values": {"electronic_permittivity": 4.93, "static_permittivity": 13.3, "refractive_index": 2.221, "birefringence": 0.057, "lowest_optical_vibration_at_Γ_in_cm⁻¹": 114, "highest_vibration_at_Γ_without_the_longitudinal_shift_in_cm⁻¹": 692, "highest_vibration_at_Γ_with_the_longitudinal_shift_in_cm⁻¹": 692}, "notes_on_the_results": {"notes": ["Electronic permittivity ε∞, with the ions held: 4.85 in the plane of a and b and 5.10 along c, with a mean of 4.93. Well below the gap and above the vibrations, the mean gives a refractive index of 2.221, and the birefringence is 0.057, with the higher index for a field along c. In revPBE, whose gaps are usually too narrow, the least direct gap is only 0.59 eV, so the index and the figures that follow from it may be too large. In our tests r²SCAN's ε∞ was 7% above measurement in GaAs, but 29% in Cu₂O, whose band edge has d states.", "Born charges in e, as means over directions: Sn +4.31 (principal values +3.59, +4.58 and +4.77), O −2.16 (principal values −2.90, −2.29 and −1.28).", "Static permittivity, with the ions free and the cell held: 14.4 in the plane of a and b and 11.1 along c, with a mean of 13.3. Of the 8.38 that the ions add to the mean, 3.98 comes from the vibration at 220 cm⁻¹ (kinetic energy 80% O and 20% Sn), 2.00 from that at 422 cm⁻¹ (79% O and 21% Sn) and 1.45 from that at 533 cm⁻¹ (92% O). The polar vibrations' mean frequency, weighted by what each adds and taken over inverse squares, is 272 cm⁻¹.", "Optical vibrations at Γ, without the longitudinal shift, in cm⁻¹: 114, 140, 220* (×2), 253* (×2), 340, 422*, 429 (×2), 517, 533* (×2), 570, 692. Those marked * are infrared-active. The lowest one's kinetic energy is 100% O, and the highest one's 100% O. With the field that a long polar wave brings, the polar vibrations reach 666 cm⁻¹ at most, so the highest frequency is still the 692 of one that isn't polar."], "on_the_method": {"caveats": ["In revPBE, whose gaps are usually too narrow, the least direct gap is only 0.59 eV, so the index and the figures that follow from it may be too large."]}}, "run_times": {"this_calculation": ["Our DFT code, revPBE DFPT Γ-point phonons, permittivity and Born charges with their ground state (6 atoms, 504 k-points, 2,016-point k-mesh for the field's response in a reduced basis): 2.7 min on 16 vCPUs (Intel Xeon)."]}}